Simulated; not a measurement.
{"formula": "Ag3SnCl7", "space_group": "Cm", "property": "relaxed structure and formation energy", "method": {"name": "r²SCAN+rVV10", "program": "dft"}, "notes": ["DFT took every step of the relaxation. No distortion of lower symmetry was looked for, except any that an order of spins or orbitals brings, so the crystal may be unstable against one.", "The values with spin–orbit coupling rest on a further run, with no atom moved. All the others leave it out.", "The hull is built from a list of measured and predicted phases of these elements, in the same method. Most of those were relaxed by a learned potential and then loosely by DFT, which in a few left the potential's cell as it was.", "In our tests the cohesive energies of 22 transition metals missed by 0.4 eV per atom on average, and a compound carries its elements' errors in proportion.", "A label such as Ag1 counts that element's sites, in the structure's order.", "The formation energy is relative to fcc Ag, grey Sn and Cl₂ molecules.", "Our list of phases has no other structure of this formula, so none was compared.", "r²SCAN+rVV10 puts Cu's and Ag's filled d levels too high, so such a compound's gap is typically 1 to 2 eV too narrow, and can close."], "caution": "Some of these results are doubtful; see the notes after them.", "values": {"formation_energy_eV_per_atom": -0.87, "energy_above_hull_meV_per_atom": 57, "cohesive_energy_eV_per_atom": 2.88, "band_gap_eV": 1.44, "gap_is_direct": false, "least_direct_gap_eV": 1.54, "density_g_per_cm3": 4.36, "volume_Å3_per_atom": 23.89, "magnetic_order": "none", "formation_energy_with_spin_orbit_eV_per_atom": -0.866, "band_gap_with_spin_orbit_eV": 1.42, "least_direct_gap_with_spin_orbit_eV": 1.51, "dimensions_of_bonding": 3, "is_polar": true, "nearest_neighbours_Å": {"Sn–Cl": 2.43, "Ag–Cl": 2.52}, "neighbours": {"Ag1": "3 Cl (1 at 2.53, 1 at 2.55 and 1 at 2.71 Å) [AgCl₃, flat, with angles of 82, 126 and 152°]", "Ag2": "7 Cl (3 at 2.52 to 2.57 and 4 at 2.96 to 3.35 Å)", "Sn": "6 Cl (1 at 2.43, 4 at 2.46 and 1 at 2.49 Å) [SnCl₆ octahedron, angles 86 to 94°]", "Cl1": "3 Ag (1 at 2.53 and 2 at 2.57 Å)", "Cl2 and Cl3": "1 Sn at 2.43 to 2.49 Å and 3 Ag (1 at 2.55 to 2.71 and 2 at 3.20 to 3.35 Å)", "Cl4 and Cl5": "1 Sn at 2.46 Å and 2 Ag (1 at 2.52 to 2.54 and 1 at 2.96 to 3.24 Å)"}, "shortest_distances_of_other_pairs_Å": {"Ag–Ag": 3.7, "Ag–Sn": 3.91}, "lowest_mixture_of_other_formulas": [{"formula": "Ag2SnCl6", "space_group": "Pnnm", "share_of_atoms": 0.818, "formation_energy_eV_per_atom": -0.984, "structure_is_from": "OQMD"}, {"formula": "AgCl", "space_group": "Fm-3m", "share_of_atoms": 0.182, "formation_energy_eV_per_atom": -0.673, "structure_is_from": "the Materials Project"}], "energy_above_that_mixture_meV_per_atom": 57, "lower_form_from_a_second_start": {"space_group": "Cm", "cell": {"a": 9.765, "b": 9.244, "c": 6.362, "beta": 107.08}, "sites": [["Ag", "2a", 0, 0, 0], ["Ag", "4b", 0.0932, 0.2606, 0.4273], ["Sn", "2a", 0.6225, 0, 0.9535], ["Cl", "2a", 0.158, 0, 0.3762], ["Cl", "2a", 0.4723, 0, 0.2012], ["Cl", "2a", 0.7697, 0, 0.6888], ["Cl", "4b", 0.2796, 0.3147, 0.169], ["Cl", "4b", 0.4734, 0.193, 0.7397]]}}, "structure": {"cell": {"a": 8.486, "b": 10.08, "c": 6.357, "beta": 104.87}, "sites": [["Ag", "2a", 0, 0, 0], ["Ag", "4b", 0.0451, 0.2545, 0.4313], ["Sn", "2a", 0.5275, 0, 0.9174], ["Cl", "2a", 0.0268, 0, 0.4061], ["Cl", "2a", 0.3298, 0, 0.1349], ["Cl", "2a", 0.7337, 0, 0.7011], ["Cl", "4b", 0.1844, 0.3209, 0.1388], ["Cl", "4b", 0.3754, 0.1775, 0.6865]], "relaxed_in": "r²SCAN+rVV10", "before_relaxation": {"source": "a calculated one from the Alexandria database", "space_group": "Cm", "cell": {"a": 8.889, "b": 10.33, "c": 6.816, "beta": 105.31}, "sites": [["Ag", "2a", 0, 0, 0], ["Ag", "4b", 0.0145, 0.2502, 0.39], ["Sn", "2a", 0.5231, 0, 0.8965], ["Cl", "2a", 0.0353, 0, 0.3783], ["Cl", "2a", 0.3086, 0, 0.0641], ["Cl", "2a", 0.744, 0, 0.732], ["Cl", "4b", 0.1597, 0.3265, 0.1362], ["Cl", "4b", 0.391, 0.1747, 0.6614]]}}, "notes_on_the_results": {"notes": ["The crystal's relaxation moved far from the starting structure.", "Through its 3 Cl, Ag1 shares corners with 6 Ag (Ag–Cl–Ag 93 to 129°) and 2 Sn. Through its 7 Cl, Ag2 shares edges with 3 Ag and 2 Sn, and corners with 4 Ag and 2 Sn. Through its 6 Cl, Sn shares edges with 4 Ag, and corners with 6 Ag.", "Started from a learned potential's guess instead, DFT relaxes the crystal into another form, with space group Cm and 24.95 Å³ per atom, which is 3 meV per atom lower.", "Neighbours in that form: Ag1 has 6 Cl (2 at 2.44 to 2.52 and 4 at 3.18 to 3.26 Å, the nearest two 159° apart). Ag2 has 6 Cl at 2.54 to 3.10 Å [1 more Cl at 3.71 Å]. Sn has 6 Cl (2 at 2.44, 3 at 2.45 and 1 at 2.52 Å) [SnCl₆ octahedron]. Cl1 has 3 Ag (1 at 2.44 and 2 at 2.54 Å). Cl2 has 1 Sn at 2.45 Å and 2 Ag at 2.71 Å. Cl3 has 1 Sn at 2.52 Å and 3 Ag (1 at 2.52 and 2 at 2.99 Å). Cl4 has 1 Sn at 2.44 Å and 3 Ag (1 at 2.83, 1 at 3.10 and 1 at 3.18 Å). Cl5 has 1 Sn at 2.45 Å and 2 Ag at 2.62 and 3.26 Å. The shortest Ag–Ag distance is 3.55 Å and Ag–Sn 3.61 Å.", "The other values and the later notes are of the crystal, and not of that form.", "No moments survive from a start with parallel spins.", "The band gap is indirect, from the zone-boundary point k = (0, 0, 0.5) to Γ. The least direct gap lies at Γ. Here k is in the reciprocal axes of the conventional cell."], "on_the_method": {"known_error": "On compounds with a large volume per atom in our tests, it missed measured formation enthalpies by 0.06 eV per atom and volumes by 1.7% on average. Its competing phases and elements may have used any of our builds. Put on one zero, their energies agreed within 0.13 meV per atom in nine of ten, but about one magnetic run in fifty ended in another state."}}, "run_times": {"relaxation_and_ground_state": ["The learned potential PET-MAD, first guess at the structure, which DFT may not use (11 atoms): 23 s on 4 vCPUs (Intel Xeon).", "r²SCAN+rVV10 single point, 3 runs (11 atoms): from 16 s (3×3×3 k-mesh) to 42 s (36 k-points, spin-polarised) on 4 vCPUs (Intel Xeon), summing to 88 s.", "r²SCAN+rVV10 single point, 2 runs (11 atoms): 5 s (144 k-points) and 11 s (147 k-points) on 16 vCPUs.", "r²SCAN+rVV10 relaxation, 3 runs (11 atoms): from 11 s (40 k-points, 2 steps) to 16 s (36 k-points, 9 steps) on 16 vCPUs (Intel Xeon), summing to 42 s.", "r²SCAN+rVV10 relaxation, 2 runs (11 atoms): 18 s (3×3×3 k-mesh, 2 steps) and 33 s (24 k-points, 8 steps) on 4 vCPUs (Intel Xeon).", "r²SCAN+rVV10 single point with band energies (11 atoms, 40 k-points, bands at 92 k-points): 16 s on 16 vCPUs (Intel Xeon).", "r²SCAN+rVV10 single point with band energies (11 atoms, 40 k-points, bands at 10 k-points): 20 s on 4 vCPUs (Intel Xeon).", "r²SCAN+rVV10+SOC single point with band energies (11 atoms, 3×3×3 k-mesh, bands at 11 k-points): 25 s on 16 vCPUs (Intel Xeon).", "Together these used 39 vCPU-minutes."]}}